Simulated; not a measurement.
{"formula": "CdAlAsSe", "space_group": "R3m", "property": "electric field gradients and quadrupole couplings", "method": {"name": "r²SCAN+rVV10", "program": "dft", "known_error": "In our tests on 74 crystals, 83 quadrupole couplings of various elements lay typically 10% from the measured ones, and within 25% four times in five, though small ones can be far off."}, "notes": ["The gradients are for atoms at rest. Vzz is the tensor's principal value of largest size. A coupling is the size of eQVzz/h, for the isotope's tabulated quadrupole moment Q (Stone, IAEA, INDC(NDS)-0833, 2021).", "The remaining notes are on the crystal's structure and ground state.", "The gap in r²SCAN+rVV10 is typically 20 to 30% too narrow, by our tests."], "values": {"sites": {"Cd": {"Vzz_1e21_V_per_m2": -8.47, "asymmetry": 0.0}, "Al": {"Vzz_1e21_V_per_m2": 1.17, "asymmetry": 0.0, "isotope": "27Al", "quadrupole_coupling_size_MHz": 4.16, "highest_NQR_line_MHz": 1.25}, "As": {"Vzz_1e21_V_per_m2": 0.41, "asymmetry": 0.0, "Vzz_axis": "along c (towards a neighbouring Cd)", "isotope": "75As", "quadrupole_coupling_size_MHz": 3.12, "highest_NQR_line_MHz": 1.56}, "Se": {"Vzz_1e21_V_per_m2": 7.82, "asymmetry": 0.0}}}, "structure": {"cell": {"a": 4.104, "c": 20.662}, "sites": [["Cd", "3a", 0, 0, 0], ["Al", "3a", 0, 0, 0.4935], ["As", "3a", 0, 0, 0.1254], ["Se", "3a", 0, 0, 0.6106]], "relaxed_in": "r²SCAN+rVV10", "starting_structure": "a calculated one, made by putting other elements into a structure from the Materials Project or the Crystallography Open Database and relaxing it with the learned potential PET-OMat"}, "ground_state": {"method": "r²SCAN+rVV10", "program": "dft", "energy_above_hull_meV_per_atom": 11, "magnetic_order": "none"}, "notes_on_the_results": {"notes": ["By Löwdin's projections, As's p orbital along the axis of Vzz holds 1.47 electrons, and the two across it 1.30 each on average. These counts move charge from anions to cations, so they compare only between sites with like neighbours, and to about 0.03 electron. So small an imbalance says little about the gradient."]}, "run_times": {"this_property": ["r²SCAN+rVV10 single point with electric field gradients (4 atoms, 400 k-points): 5 s on 4 vCPUs (AMD EPYC).", "r²SCAN+rVV10 single point (4 atoms, 400 k-points): 6 s on 4 vCPUs (AMD EPYC).", "Together these used 44 vCPU-seconds."]}}